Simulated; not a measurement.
{"formula": "ScNbGaC", "space_group": "P-6m2", "property": "relaxed structure and formation energy", "method": {"name": "r²SCAN", "program": "dft", "known_error": "On alloys and other crystals with few anions or none in our tests, it missed measured formation enthalpies by 0.05 eV per atom and volumes by 1.5% on average. Its competing phases and elements may have used any of our builds. Put on one zero, their energies agreed within 0.13 meV per atom in nine of ten, but about one magnetic run in fifty ended in another state."}, "notes": ["A learned potential took the relaxation's first steps, and DFT finished it. No distortion of lower symmetry was looked for, except any that an order of spins or orbitals brings, so the crystal may be unstable against one.", "The hull is built from a list of measured and predicted phases of these elements, in the same method. Most of those were relaxed by a learned potential and then loosely by DFT, which in a few left the potential's cell as it was.", "In our tests the cohesive energies of 22 transition metals missed by 0.4 eV per atom on average, and a compound carries its elements' errors in proportion.", "The states at the Fermi level are averaged over about 0.1 eV.", "A label such as Ga1 counts that element's sites, in the structure's order.", "Our list of phases has no other structure of this formula, so none was compared."], "structure": {"cell": {"a": 3.187, "c": 14.039}, "sites": [["Sc", "2g", 0, 0, 0.3316], ["Nb", "2h", "1/3", "2/3", 0.1549], ["Ga", "1a", 0, 0, 0], ["Ga", "1d", "1/3", "2/3", 0.5], ["C", "2i", "2/3", "1/3", 0.2382]], "relaxed_in": "r²SCAN", "before_relaxation": {"source": "a calculated one, made by putting other elements into a structure from the Materials Project or the Crystallography Open Database and relaxing it with the learned potential PET-OMat", "space_group": "P-6m2", "cell": {"a": 3.207, "c": 14.097}, "sites": [["Sc", "2g", 0, 0, 0.33], ["Nb", "2h", "1/3", "2/3", 0.1536], ["Ga", "1a", 0, 0, 0], ["Ga", "1d", "1/3", "2/3", 0.5], ["C", "2i", "2/3", "1/3", 0.2374]]}}, "values": {"formation_energy_eV_per_atom": -0.674, "energy_above_hull_meV_per_atom": 41, "cohesive_energy_eV_per_atom": 5.9, "band_gap_eV": 0.0, "states_at_fermi_level_per_eV_per_atom": 0.32, "unenhanced_sommerfeld_coefficient_mJ_per_K2_per_mol_of_atoms": 0.74, "density_g_per_cm3": 5.9, "volume_Å3_per_atom": 15.44, "magnetic_order": "none", "dimensions_of_bonding": 3, "is_polar": false, "nearest_neighbours_Å": {"Nb–C": 2.18, "Sc–C": 2.26, "Nb–Ga": 2.85, "Sc–Ga": 3.0}, "neighbours": {"Sc": "3 C at 2.26 Å, 3 Ga at 3.00 Å, 3 Nb at 3.09 Å and 6 Sc at 3.19 Å", "Nb": "3 C at 2.18 Å, 3 Ga at 2.85 Å, 3 Sc at 3.09 Å and 6 Nb at 3.19 Å", "Ga1": "6 Nb at 2.85 Å and 6 Ga at 3.19 Å [anticuboctahedron]", "Ga2": "6 Sc at 3.00 Å and 6 Ga at 3.19 Å [anticuboctahedron]", "C": "3 Nb at 2.18 Å and 3 Sc at 2.26 Å [CNb₃Sc₃ octahedron]"}, "lowest_mixture_of_other_formulas": [{"formula": "Sc2Nb4Ga3C3", "space_group": "C2/c", "share_of_atoms": 0.5, "formation_energy_eV_per_atom": -0.694, "structure_is_from": "OQMD"}, {"formula": "Sc2Nb4C5", "space_group": "P-1", "share_of_atoms": 0.229, "formation_energy_eV_per_atom": -0.774, "structure_is_from": "our own calculations"}, {"formula": "Sc3Ga5", "space_group": "Pnma", "share_of_atoms": 0.167, "formation_energy_eV_per_atom": -0.655, "structure_is_from": "the Materials Project"}, {"formula": "Sc3GaC", "space_group": "Pm-3m", "share_of_atoms": 0.104, "formation_energy_eV_per_atom": -0.786, "structure_is_from": "the Materials Project"}], "energy_above_that_mixture_meV_per_atom": 41}, "notes_on_the_results": {"notes": ["Through its 3 C, Sc shares edges with 3 Nb, and corners with 6 Sc (Sc–C–Sc 90°) and 3 Nb. Through its 3 C, Nb shares edges with 3 Sc, and corners with 3 Sc and 6 Nb (Nb–C–Nb 94°). That count leaves out Ga.", "The formation energy is relative to hcp Sc (ferromagnetic in r²SCAN, unlike the real metal; the moments lower that metal by about 40 meV per Sc atom), bcc Nb, α-Ga and graphite.", "No lower state came from starting with parallel spins."]}, "run_times": {"relaxation_and_ground_state": ["The learned potential PET-MAD, first guess at the structure, which DFT may not use (8 atoms): 12 s on 4 vCPUs (Intel Xeon).", "r²SCAN single point, 5 runs (8 atoms): from 5 s (363 k-points, light settings) to 29 s (98 k-points, spin-polarised) on 4 vCPUs, summing to 76 s.", "r²SCAN relaxation, 2 runs (8 atoms): 12 s (432 k-points, 6 steps) and 22 s (1,024 k-points, 5 steps) on 4 vCPUs.", "r²SCAN single point with band energies (8 atoms, 432 k-points, bands at 164 k-points): 15 s on 4 vCPUs (AMD EPYC 9R45).", "Together these used 9.1 vCPU-minutes."]}}